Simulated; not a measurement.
{"formula": "Cs2SrCeO4", "space_group": "P2/m", "property": "electric field gradients and quadrupole couplings", "method": {"name": "r²SCAN", "program": "dft", "known_error": "In our tests on 74 crystals, 83 quadrupole couplings of various elements lay typically 10% from the measured ones, and within 25% four times in five, though small ones can be far off."}, "notes": ["The gradients are for atoms at rest. Vzz is the tensor's principal value of largest size. A coupling is the size of eQVzz/h, for the isotope's tabulated quadrupole moment Q (Stone, IAEA, INDC(NDS)-0833, 2021). A site's number counts its element's sites in the structure's order.", "Spin–orbit coupling is left out, which can move the gradients at and beside Ce. In our tests it moved some heavy elements' by next to nothing, and Bi's in Bi₂Se₃ by over half.", "The remaining notes are on the crystal's structure and ground state.", "The gap in r²SCAN is typically 20 to 30% too narrow, by our tests."], "values": {"sites": {"Cs1": {"Vzz_1e21_V_per_m2": -17.0, "asymmetry": 0.04, "isotope": "133Cs", "quadrupole_coupling_size_MHz": 1.41, "highest_NQR_line_MHz": 0.302}, "Cs2": {"Vzz_1e21_V_per_m2": -27.4, "asymmetry": 0.28, "isotope": "133Cs", "quadrupole_coupling_size_MHz": 2.28, "highest_NQR_line_MHz": 0.484}, "Sr": {"Vzz_1e21_V_per_m2": 10.8, "asymmetry": 0.53, "isotope": "87Sr", "quadrupole_coupling_size_MHz": 79.5, "highest_NQR_line_MHz": 12.9}, "Ce": {"Vzz_1e21_V_per_m2": 23.8, "asymmetry": 0.29}, "O1": {"Vzz_1e21_V_per_m2": -1.22, "asymmetry": 0.8, "Vzz_axis": "along b", "isotope": "17O", "quadrupole_coupling_size_MHz": 0.753, "highest_NQR_line_MHz": 0.206}, "O2": {"Vzz_1e21_V_per_m2": -1.74, "asymmetry": 0.17, "Vzz_axis": "towards a neighbouring Sr", "isotope": "17O", "quadrupole_coupling_size_MHz": 1.08, "highest_NQR_line_MHz": 0.322}}}, "structure": {"cell": {"a": 6.39, "b": 3.703, "c": 7.182, "beta": 107.66}, "sites": [["Cs", "1a", 0, 0, 0], ["Cs", "1e", 0.5, 0.5, 0], ["Sr", "1f", 0, 0.5, 0.5], ["Ce", "1g", 0.5, 0, 0.5], ["O", "2m", 0.2623, 0, 0.6663], ["O", "2n", 0.2976, 0.5, 0.3282]], "relaxed_in": "r²SCAN", "starting_structure": "a calculated one from the Alexandria database"}, "ground_state": {"method": "r²SCAN", "program": "dft", "energy_above_hull_meV_per_atom": 0, "magnetic_order": "none"}, "notes_on_the_results": {"notes": ["By Löwdin's projections, O1's p orbital along the axis of Vzz holds 1.66 electrons, and the two across it 1.61 each on average; O2's p orbital along the axis of Vzz holds 1.67 electrons, and the two across it 1.61 each on average. These counts move charge from anions to cations, so they compare only between sites with like neighbours, and to about 0.03 electron. In our tests an imbalance of under 0.2 electron followed the gradient poorly."]}, "run_times": {"this_property": ["r²SCAN single point with electric field gradients (8 atoms, 240 k-points): 54 s on 4 vCPUs (Intel Xeon).", "r²SCAN single point (8 atoms, 240 k-points): 51 s on 4 vCPUs (Intel Xeon).", "Together these used 7.0 vCPU-minutes."]}}